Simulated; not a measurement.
{"formula": "Ru2TiIn", "space_group": "P4/mmm", "property": "Mössbauer parameters", "of": {"nucleus": "99Ru"}, "method": {"name": "r²SCAN", "program": "dft", "known_error": "In our tests its isomer shifts missed 11 measured ones by 0.06 mm/s on average, of a range of 1.9."}, "notes": ["The parameters are for atoms at rest. Velocities are for the γ ray of 89.4 keV. The coupling is eQVzz, for the excited level's tabulated quadrupole moment Q of +231 mb (Stone, IAEA, INDC(NDS)-0833, 2021).", "The isomer shift is against Ru metal, from the density at the nucleus by a straight line that is fitted to the measured shifts of 11 sites. Four of those are complex ions, which we calculated in salts of our own choice. We haven't compared this nucleus's calculated couplings with measured ones.", "Spin–orbit coupling is left out, which can move the gradients at and beside In. In our tests it moved some heavy elements' by next to nothing, and Bi's in Bi₂Se₃ by over half."], "values": {"sites": {"Ru": {"isomer_shift_mm_per_s": -0.36, "quadrupole_coupling_mm_per_s": -0.18, "Vzz_1e21_V_per_m2": -2.34, "asymmetry": 0, "Vzz_axis": "along c (towards a neighbouring Ru)"}}}, "structure": {"cell": {"a": 3.111, "c": 6.375}, "sites": [["Ru", "2g", 0, 0, 0.2311], ["Ti", "1c", 0.5, 0.5, 0], ["In", "1d", 0.5, 0.5, 0.5]], "relaxed_in": "r²SCAN", "starting_structure": "a calculated one from the Alexandria database"}, "ground_state": {"method": "r²SCAN", "program": "dft", "energy_above_hull_meV_per_atom": 41, "magnetic_order": "none"}, "notes_on_the_results": {"notes": ["By Löwdin's projections, Ru's d orbitals hold 7.52 electrons, and dxy + dx²−y² − (dxz + dyz)/2 − dz² is −0.03, with z along the axis of Vzz. These counts move charge from anions to cations, so they compare only between sites with like neighbours, and to about 0.03 electron. A positive imbalance makes Vzz more positive, but uneven p orbitals, which aren't counted, often outweigh it."]}, "run_times": {"this_property": ["r²SCAN single point with electric field gradients (4 atoms, 15,552 k-points): 19 s on 16 vCPUs (Intel Xeon).", "r²SCAN single point with electric field gradients (4 atoms, 6,084 k-points): 23 s on 4 vCPUs (Intel Xeon).", "r²SCAN single point (4 atoms, 3,388 k-points): 22 s on 4 vCPUs (Intel Xeon).", "Together these used 8.1 vCPU-minutes."]}}